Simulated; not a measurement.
{"formula": "C12H7Cl3", "space_group": "Cc", "property": "Bader charges", "method": {"name": "r²SCAN+rVV10, with Bader's analysis of the density", "program": "our DFT code", "known_error": "In our tests on over 100 crystals, our DFT code's and VASP's mean charges of an element differed by 0.01 e in the median, and by about 0.3 e at most, in perchlorates, where our DFT code's match a calculation with all the electrons."}, "notes": ["Sites are numbered by element in the order of the structure's list, and are given only where an element's atoms differ by 0.05 e or more.", "A Bader charge is not an oxidation state: in a salt it's usually smaller, and in an alloy it also counts how the atoms share the space.", "Our own script averages the atoms' charges, and gives any maximum of the density on a bond between two like atoms of a non-metal or metalloid to those atoms.", "The remaining notes are on the crystal's structure and ground state.", "In a crystal of molecules, the gap in r²SCAN+rVV10 was typically 35 to 45% narrower than by G₀W₀ in our tests."], "values": {"mean_charges_e": {"C": 0.02, "H": 0.07, "Cl": -0.24}, "charges_of_unlike_sites_e": {"C1": 0.03, "C2": -0.03, "C3": 0.03, "C4": 0.1, "C5": 0.08, "C6": 0.0, "C7": 0.03, "C8": 0.0, "C9": -0.02, "C10": 0.01, "C11": -0.02, "C12": -0.01}, "mean_basin_volumes_Å3": {"C": 10.2, "H": 6.3, "Cl": 29.4}}, "structure": {"cell": {"a": 3.788, "b": 17.282, "c": 15.627, "beta": 94.41}, "sites": [["C", "4a", 0, 0.0005, 0], ["C", "4a", 0.047, 0.0589, 0.0607], ["C", "4a", 0.105, 0.0139, 0.9183], ["C", "4a", 0.1321, 0.2665, 0.1016], ["C", "4a", 0.1683, 0.3158, 0.1726], ["C", "4a", 0.1913, 0.1306, 0.0407], ["C", "4a", 0.2423, 0.189, 0.1097], ["C", "4a", 0.2569, 0.0836, 0.8968], ["C", "4a", 0.2959, 0.142, 0.9578], ["C", "4a", 0.3191, 0.29, 0.2512], ["C", "4a", 0.3975, 0.1649, 0.1894], ["C", "4a", 0.4377, 0.2144, 0.2592], ["H", "4a", 0.0602, 0.3061, 0.8199], ["H", "4a", 0.3448, 0.0915, 0.8331], ["H", "4a", 0.3441, 0.3295, 0.3051], ["H", "4a", 0.3819, 0.4459, 0.0158], ["H", "4a", 0.4182, 0.1961, 0.9413], ["H", "4a", 0.4878, 0.1055, 0.1961], ["H", "4a", 0.4648, 0.4513, 0.6247], ["Cl", "4a", 0.0184, 0.4103, 0.1653], ["Cl", "4a", 0.047, 0.0583, 0.3412], ["Cl", "4a", 0.4367, 0.1979, 0.5059]], "relaxed_in": "r²SCAN+rVV10", "starting_structure": "a measured one from the Crystallography Open Database"}, "ground_state": {"method": "r²SCAN+rVV10", "program": "our DFT code", "energy_above_hull_meV_per_atom": 190, "magnetic_order": "none"}, "run_times": {"this_property": ["Our DFT code, r²SCAN+rVV10 single point with Bader charges (44 atoms, 96 k-points): 36 s on 16 vCPUs (Intel Xeon)."]}}